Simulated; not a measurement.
{"formula": "BaLaZnRuO6", "space_group": "P1", "property": "magnetic ground state among collinear orders", "method": {"name": "r²SCAN", "program": "our DFT code", "known_error": "On insulators without a U in our tests, it told rightly whether a magnet has a net moment or is an antiferromagnet in 124 of 135, missed measured ordered moments by 0.4 μB on average, and gave an order to 9 of 22 that really have none. Its competing phases and elements may have used one too. Put on one zero, their energies agreed within 0.13 meV per atom in nine of ten, but about one magnetic run in fifty ended in another state."}, "notes": ["The moments are spins alone, and a site's is that within a sphere whose radius is about 0.4 of its atom's shortest bond. That holds only a third to three quarters of a 4d or 5d ion's spin.", "A label such as O1 counts that element's sites, in the structure's order."], "caution": "Some of these results are doubtful; see the notes after them.", "structure": {"cell": {"a": 5.619, "b": 5.652, "c": 5.682, "alpha": 91.15, "beta": 119.58, "gamma": 119.59}, "sites": [["Ba", "1a", 0, 0, 0], ["La", "1a", 0.9838, 0.493, 0.4916], ["Zn", "1a", 0.4989, 0.2512, 0.7504], ["Ru", "1a", 0.5035, 0.7524, 0.252], ["O", "1a", 0.0211, 0.536, 0.0694], ["O", "1a", 0.4109, 0.4955, 0.9315], ["O", "1a", 0.5189, 0.4965, 0.4791], ["O", "1a", 0.5822, 1.0333, 0.5331], ["O", "1a", 0.5234, 0.0243, 0.0406], ["O", "1a", 0.9887, 0.9355, 0.4646]], "relaxed_in": "r²SCAN", "starting_structure": "a calculated one from the Materials Project"}, "values": {"magnetic_order": "antiferromagnetic", "kind_of_order_is_decided_in_this_method": true, "net_moment_μB_per_formula_unit": 0.0, "site_moments_μB": {"Ru": [1.53, -1.53], "O1": [0.13, -0.13], "O2": [0.11, -0.11], "O3": [0.12, -0.12], "O4": [0.14, -0.14], "O5": [0.13, -0.13], "O6": [0.11, -0.11]}, "list_of_orders": [{"order": "the ground state's order (spins opposed in all of the Ru–Ru pairs at 5.62 Å, none at 5.65 Å and 2/3 at 5.68 Å)", "energy_meV_per_magnetic_atom": -22}, {"order": "spins opposed in none of the Ru–Ru pairs at 5.62 Å, all at 5.65 Å and all at 5.68 Å", "energy_meV_per_magnetic_atom": -22}, {"order": "spins opposed in all of the Ru–Ru pairs at 5.62 Å, all at 5.65 Å and 1/3 at 5.68 Å", "energy_meV_per_magnetic_atom": -20}, {"order": "spins opposed in half of the Ru–Ru pairs at 5.62 Å, all at 5.65 Å and 1/3 at 5.68 Å", "energy_meV_per_magnetic_atom": -19.2}, {"order": "parallel spins", "energy_meV_per_magnetic_atom": 0}]}, "ground_state": {"method": "r²SCAN", "program": "our DFT code", "energy_above_hull_meV_per_atom": 20}, "repeats": [{"of": "relaxation and ground state", "report": ["VASP relaxed BaLaZnRuO₆ again in r²SCAN, from our DFT code's structure but with its own starting spins, with VASP's own PAW files and energies of the elements. Our DFT code's values are in brackets.", "It has space group P1, with a = 5.622 Å (5.619 Å), b = 5.652 Å (5.652 Å), c = 5.684 Å (5.682 Å), α = 91.13° (91.15°), β = 119.58° (119.58°), γ = 119.59° (119.59°), and no atom shifted by more than 0.010 Å within the cell.", "Formation energy: −2.365 eV per atom (−2.356).", "Volume: 12.80 Å³ per atom (12.79).", "Gap: 1.37 eV (1.37).", "Net moment: 0.00 μB per formula unit (0.00).", "Largest site moment: 1.53 μB (1.53).", "Magnetism: antiferromagnetic, with no net moment. Spins are opposed in all of the Ru–Ru pairs at 5.62 Å and in none at 5.65 Å. The spins form alternating (100) layers, 4.0 Å apart. The moments within atomic spheres, whose radii are about 0.4 of each atom's shortest bond and so grow with it, are Ru ±1.53, O1 ±0.13, O2 ±0.11, O3 ±0.12, O4 ±0.14, O5 ±0.13, O6 ±0.11 μB.", "This is the lowest state found from nine collinear starts. On the structure relaxed from parallel spins, rougher runs with fewer k-points give the states these energies in meV per Ru, by the share of Ru–Ru pairs that are opposed: this order (all at 5.62 Å, none at 5.65 Å and 2/3 at 5.68 Å), −22; none at 5.62 Å, all at 5.65 Å and all at 5.68 Å, −21; all at 5.62 Å, all at 5.65 Å and 1/3 at 5.68 Å, −20; half at 5.62 Å, all at 5.65 Å and 1/3 at 5.68 Å, −20; parallel, 0. With the full k-points, and relaxed only where that promised a gain, this state lies 22 meV per Ru below parallel spins. Relaxing this order promised next to no gain, so its structure is the one to which the parallel start relaxed. The list leaves out further states, from −18.7 up."], "run_times": {"this_calculation": ["VASP, r²SCAN single point, 7 runs (10 atoms, light settings): from 3.6 min (60 k-points) to 7.0 min (60 k-points, spin-polarised) on 4 vCPUs, summing to 38 min.", "VASP, r²SCAN single point, 11 runs (spin-polarised): from 3.8 min (20 atoms, 32 k-points, light settings) to 17 min (20 atoms, 90 k-points) on 16 vCPUs, summing to 73 min.", "The learned potential PET-OMat, finite-difference Hessian to precondition DFT's relaxation (10 atoms): 9 s on 4 vCPUs (AMD EPYC).", "VASP, r²SCAN relaxation (10 atoms, 48 k-points, spin-polarised, 2 steps): 5.1 min on 16 vCPUs (Intel Xeon).", "VASP, r²SCAN single point with band energies (20 atoms, 90 k-points, bands at 221 k-points, spin-polarised): 43 min on 32 vCPUs (AMD EPYC).", "Together these used 46 vCPU-hours."]}}], "notes_on_the_results": {"notes": ["By their coarse meshes of k-points, the list's energies can be several meV off.", "Spins are opposed in all of the Ru–Ru pairs at 5.62 Å and in none at 5.65 Å. The spins form alternating (100) layers, 4.0 Å apart.", "This is the lowest state found from nine collinear starts. The list's distances and energies, per Ru, are from rougher runs with fewer k-points, on the structure relaxed from parallel spins. With the full k-points, and relaxed only where that promised a gain, this state lies 22 meV per Ru below parallel spins. Relaxing this order promised next to no gain, so its structure is the one to which the parallel start relaxed. The list leaves out further states, from −18.0 up.", "Without a U, the gap in r²SCAN of a compound with moments on an open d shell can be several times too narrow.", "The ground state leaves out spin–orbit coupling, which is strong on Ru, and can change or remove the moments, and with them the order and any gap."]}}